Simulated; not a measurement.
{"formula": "BaFeO3", "space_group": "P6_3/mmc", "property": "surface energy and work function", "of": {"face": "(0 0 0 1)", "termination": "half a plane of Fe, with 3 O at 1.14 Å beneath it as cut"}, "method": {"name": "r²SCAN on a slab", "program": "dft", "known_error": "In our r²SCAN tests on four faces of Fe and Ni, work functions were 0.25 to 1.0 eV too low, and Fe's mean surface energy matched measurement; other magnets' are untested."}, "notes": ["The slab was started in the crystal's magnetic order, and no other was tried at the face.", "The surface stress is rough: in our test on one face of a metal, it went from 0.8 to 1.9 N/m with the mesh and the thickness.", "The moments are sizes, for each element's outermost atoms, however deep those lie. Each is within a sphere whose radius is about 0.4 of its atom's shortest bond, so a change in that bond at the face changes the value by that alone.", "The cut leaves half of one plane on each side, and a face that ends in a whole plane can have very different values.", "The cut breaks 21.9 Ba–O (2.84 Å) and 10.9 Fe–O (2.03 Å) bonds per nm², for the two new faces together.", "The slab's atoms weren't shaken in DFT, so any distortion that orders the orbitals at the face may have been missed. In our tests with a U on six faces whose ions have a choice of orbitals, shaking lowered two surface energies, by 12 and 23%.", "The slab is bare and stoichiometric. A learned potential (PET-OMat) chose its cut and starting positions, from which r²SCAN relaxed it. A reconstruction may have been missed, and no other thickness was tried.", "The remaining notes are on the crystal's structure and ground state.", "Without a U, r²SCAN can turn an insulating oxide or halide with moments into a metal.", "r²SCAN can give a metal moments that are too large, or that the real one lacks, and can choose the wrong order."], "caution": "Some of these results are doubtful; see the notes after them.", "structure": {"cell": {"a": 5.626, "c": 13.661}, "sites": [["Ba", "2b", 0, 0, 0.25], ["Ba", "4f", "1/3", "2/3", 0.0903], ["Fe", "2a", 0, 0, 0], ["Fe", "4f", "1/3", "2/3", 0.6561], ["O", "6h", 0.5218, 0.0436, 0.25], ["O", "12k", 0.1724, 0.3448, 0.5834]], "relaxed_in": "r²SCAN", "starting_structure": "a calculated one from the Materials Project", "slab": {"atoms": 60, "thickness_A": 13.7, "surface_cell": {"a": 5.63, "b": 9.74, "gamma": 90.0}}}, "values": {"surface_energy_J_per_m2": 1.11, "work_function_eV": 3.36, "tensile_surface_stress_averaged_over_directions_N_per_m": -1.1, "outer_atoms_move_out_from_slab_middle_A": {"Fe": -0.42}, "moment_within_spheres_of_topmost_atoms_μB": {"Fe": 3.21}, "their_moment_within_spheres_in_the_crystal_μB": {"Fe": 3.65}}, "ground_state": {"method": "r²SCAN", "program": "dft", "energy_above_hull_meV_per_atom": 23, "magnetic_order": "ferromagnetic"}, "notes_on_the_results": {"notes": ["In r²SCAN+U (U = 2.5 eV on Fe) the crystal is a metal. Here it's relaxed and cut without the U, which our slabs keep only for closed shells, or for magnets with a clear gap. The slab's d or f electrons may still have settled in other orbitals than the crystal's, which isn't checked directly.", "Another cut of this face, which the learned potential puts about as low or lower, wasn't calculated to the end or failed a check.", "The remaining notes are on the crystal's structure and ground state.", "The crystal lies 23 meV per atom above another structure of this formula, in space group R3m.", "The ground state's Fermi level lies about 0.4 eV above a gap of about 0.6 eV, with 2 electrons between them for every 30 atoms."]}, "run_times": {"this_property": ["The learned potential PET-OMat, first guess at the structure, which DFT may not use (30 atoms): 8 s on 4 vCPUs (AMD EPYC).", "The learned potential PET-OMat, screening and relaxations of candidate slabs, 4 runs: from 75 s (at most 96 atoms, 1 face) to 3.6 min (at most 159 atoms, 8 faces) on 16 vCPUs (Intel Xeon), summing to 8.4 min.", "r²SCAN relaxation in a fixed cell, 5 runs (spin-polarised, cell with vacuum): from 70 s (30 atoms, 49 k-points, 8 steps) to 31 min (90 atoms, 21 k-points, 13 steps) on 16 vCPUs (AMD EPYC), summing to 57 min.", "r²SCAN single point, 9 runs (spin-polarised): from 37 s (30 atoms, 500 k-points) to 14 min (90 atoms, 40 k-points, cell with vacuum) on 16 vCPUs (AMD EPYC), summing to 45 min.", "Together these used 29 vCPU-hours.", "These runs were for 5 cuts of its faces together."]}}